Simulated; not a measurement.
{"title": "SiHCl₃(g) → SiHCl₂* + Cl*, at the two atoms of one dimer (bare Si and bare Si) on otherwise H-covered Si(001)-2×1, with one Ga atom just under the site", "sort": "dissociative adsorption", "process": "epitaxy on Si from the vapour, or its doping, pretreatment or contamination", "equation": "SiHCl₃(g) → SiHCl₂* + Cl*", "surface": "H-covered Si(001)-2×1, with one Ga atom just under the site: rows of dimers, eight to a cell. Each dangling bond bears H, except at the reacting site. The site is the two atoms of one dimer (Si and Si), which are bare. What it costs to uncover a site isn't counted. In the equation, * marks a group on the surface.", "molecules": ["trichlorosilane"], "series": [{"series": "dissociative adsorption, as a guest atom changes (reaction: SiHCl₃(g) → SiHCl₂* + Cl*; crystal: Si; face: (001)-2×1; cover of the other sites: H; at the two atoms of one dimer (bare Si and bare Si))", "what_changes": "a guest atom", "here": "with one Ga atom just under the site"}, {"series": "dissociative adsorption, as the reaction changes (crystal: Si; face: (001)-2×1; cover of the other sites: H; a guest atom: with one Ga atom just under the site; at the two atoms of one dimer (bare Si and bare Si))", "what_changes": "the reaction", "here": "SiHCl₃(g) → SiHCl₂* + Cl*"}], "method": {"slab": "The slab has 7 atomic layers, and was built at the bulk's r²SCAN+rVV10 lattice constants. Its lowest two layers are held, as is the underside's ending of H. The top's reconstruction and cover were chosen, and weren't tested against others. For this record DFT relaxed all but the 64 held atoms of the slab's 158 (GaSi₁₁₁H₄₆), in a periodic cell of 15.37 by 15.37 Å at 90° (2.36 nm²) that is 27.5 Å high.", "dft": "Plane-wave PAW DFT in our DFT code, with a cutoff of 510 eV (around which the plane waves fade out), the single k-point (0.25, 0.25), Gaussian smearing of 0.02 eV and a dipole correction. Each gas is one molecule in a box, at the same cutoff. Structures were converged on r²SCAN+rVV10's own forces, to 0.03 eV/Å unless a doubt says otherwise, by our optimiser, in which a learned potential only chooses the next point. Each energy is then a single point with a search for lower electronic states, magnetic ones included. The values in HSE06-D3(BJ), rev-vdW-DF2 and RPBE are such single points on r²SCAN+rVV10's structures, and not those methods' own minima or saddles. RPBE has no dispersion term, so can put a state that dispersion binds, as it does a large adsorbed molecule, far too high.", "search": "Paths were searched with the potential PET-MAD (PET-MAD-S 1.6, learned from r²SCAN without spin), with D3(BJ) added. From 2 choices of reacting atoms it relaxed 112 poses with the bonds half made, tried to climb from 16 of them to saddles, and drove the bonds from 10 other starts, and found 8 paths, repeats included. 2 of the lowest paths were then tried in DFT. The record gives one that runs downhill from the gas if there is one, and otherwise the lowest, preferring those without side reactions. Each saddle has a negative curvature in DFT, and was followed down on both sides. A lower path, or another reaction altogether, may exist. Any barrier between the gas and the path's start wasn't searched for in DFT.", "zero_point_terms": "They are harmonic, from the vibrations of 11 atoms at and around the reacting bonds, with all the others held. Each is for r²SCAN+rVV10's own states, and needn't suit a method whose value is between others."}, "known_errors": ["This sort of step missed our check against measurements. Against 3 measured activation energies of hydrides' and HCl's sticking on Si(001) and Ge(001), with zero-point terms added and the lowest of our mechanisms for each, r²SCAN+rVV10 was off by 0.33 eV on average (98% of their mean size), and too low in each. On the same structures the error was 0.26 eV (77%) in HSE06-D3(BJ), 0.21 eV (62%) in rev-vdW-DF2, 0.19 eV (57%) in RPBE. An apparent activation energy of sticking is only a rough measure of the saddle's energy from the gas.", "In 94 random steps of this kind, a second search with two to four times the tries found a path more than 0.1 eV lower, or one with no barrier, in 6, where barriers averaged 1.0 eV. Six slower ones hadn't ended, and neither search can find a mechanism that wasn't among its routes.", "On our structures, mostly of non-metals, VASP's single points repeated 133 of r²SCAN+rVV10's barriers to 0.008 eV on average (1% of their mean size), and 159 reaction energies to 0.012 eV (1%). A finer k-mesh moved such values by under 0.01 eV on average (under 1%), and by 0.17 eV at most.", "Energies are electronic ones, extrapolated to no smearing, with no zero-point, thermal or entropy terms and no spin–orbit coupling. They hold for this slab and coverage, and the slab's size wasn't varied for this case."], "reacting_bonds": {"site_and_mechanism": "SiHCl₂ goes to a surface Si atom and Cl to the other", "bonds_to_form": ["Si159–Si11", "Cl160–Si12"], "bonds_to_break": ["Si159–Cl160"]}, "outcome": "One saddle was found on the path.", "values": [{"quantity": "barrier", "definition": "The energy of the saddle less that of the adsorbed complex. The path itself starts 0.16 eV above the latter, and no barrier between those two was calculated.", "eV": {"r²SCAN+rVV10": 0.48, "HSE06-D3(BJ)": 0.55, "rev-vdW-DF2": 0.42, "RPBE": 0.46}, "agreement": "The slab's 3 methods with dispersion span 0.13 eV, or 27% of r²SCAN+rVV10's value.", "zero_point_term_to_add_eV": {"r²SCAN+rVV10": -0.03}}, {"quantity": "saddle's energy from the gas", "definition": "The energy of the saddle less that of the reactants apart. It's negative where the saddle lies below the gas's level.", "eV": {"r²SCAN+rVV10": 0.12, "HSE06-D3(BJ)": 0.0, "rev-vdW-DF2": 0.06, "RPBE": 0.73}, "agreement": "The slab's 3 methods with dispersion span 0.12 eV, or 100% of r²SCAN+rVV10's value. RPBE, without dispersion, has the same sign as r²SCAN+rVV10.", "zero_point_term_to_add_eV": {"r²SCAN+rVV10": -0.02}}, {"quantity": "reverse barrier", "definition": "The energy of the saddle less that of the path's end.", "eV": {"r²SCAN+rVV10": 1.82, "HSE06-D3(BJ)": 1.83, "rev-vdW-DF2": 1.77, "RPBE": 1.79}, "agreement": "The slab's 3 methods with dispersion span 0.06 eV, or 3% of r²SCAN+rVV10's value.", "zero_point_term_to_add_eV": {"r²SCAN+rVV10": -0.03}}, {"quantity": "largest rise", "definition": "Each method's own largest rise from one state to a later one, between the reactants and the products, among the states that it calculated. In r²SCAN+rVV10 it's from the adsorbed complex to the saddle.", "eV": {"r²SCAN+rVV10": 0.48, "HSE06-D3(BJ)": 0.55, "rev-vdW-DF2": 0.42, "RPBE": 0.73}, "agreement": "The slab's 3 methods with dispersion span 0.13 eV, or 27% of r²SCAN+rVV10's value.", "zero_point_term_to_add_eV": {"r²SCAN+rVV10": -0.03}}, {"quantity": "adsorption energy", "definition": "The energy of the adsorbed complex less that of the reactants apart. It's negative where the gas binds, before it reacts. Only places near the reacting sites were searched.", "eV": {"r²SCAN+rVV10": -0.36, "HSE06-D3(BJ)": -0.55, "rev-vdW-DF2": -0.37, "RPBE": 0.27}, "agreement": "The slab's 3 methods with dispersion agree on the sign, and span 0.19 eV, or 53% of r²SCAN+rVV10's value. RPBE, without dispersion, has the opposite sign to r²SCAN+rVV10.", "zero_point_term_to_add_eV": {"r²SCAN+rVV10": 0.01}}, {"quantity": "reaction energy", "definition": "The energy of the path's end less that of the reactants apart. It's negative where the step releases energy. The product is the minimum in which this path ends, and may not be the lowest.", "eV": {"r²SCAN+rVV10": -1.7, "HSE06-D3(BJ)": -1.83, "rev-vdW-DF2": -1.71, "RPBE": -1.06}, "agreement": "The slab's 3 methods with dispersion agree on the sign, and span 0.13 eV, or 8% of r²SCAN+rVV10's value. RPBE, without dispersion, has the same sign as r²SCAN+rVV10.", "zero_point_term_to_add_eV": {"r²SCAN+rVV10": 0.01}}, {"quantity": "reaction energy to the lowest product found", "definition": "The same equation's energy, to the lowest product of a separate search over sites and conformers, which a learned potential proposed and DFT relaxed. No path to that product was calculated. This case's series take this value. Its route or site, before it relaxed: SiHCl₂ goes to a surface Si atom and Cl to the other. In it Si11 is bonded to Si159, Si27, Si12 and Ga23; Si12 is bonded to Cl160, Si28, Si24 and Si11; Si159 is bonded to H163, Cl162, Cl161 and Si11; Cl160 is bonded to Si12.", "eV": {"r²SCAN+rVV10": -1.77, "HSE06-D3(BJ)": -1.9, "rev-vdW-DF2": -1.77, "RPBE": -1.08}, "agreement": "The slab's 3 methods with dispersion agree on the sign, and span 0.13 eV, or 7% of r²SCAN+rVV10's value. RPBE, without dispersion, has the same sign as r²SCAN+rVV10."}], "rate_constants": {"about": "log₁₀ of rates in s⁻¹ over one saddle at one site, by harmonic transition-state theory. Each takes its method's energies, and r²SCAN+rVV10's quantum vibrations of the atoms that the zero-point terms cover, with those under 50 cm⁻¹ raised to that. The spread is that of the methods with dispersion. It isn't the whole error, since tunnelling, other paths, anharmonic motion and the other atoms' entropy are left out. None is given where a barrier is too low for the theory, or from a molecule that the method binds by under 3kT. They haven't been checked against measurements, and aren't rates of growth or etching.", "tables": [{"of": "From the gas over the saddle. It's for a free site and an ideal gas at 1 Torr, and holds while adsorbed molecules mostly desorb again. None is given where they would mostly fill the site.", "rates": [{"celsius": 400, "log10_per_second": {"r²SCAN+rVV10": 0.0, "HSE06-D3(BJ)": 0.9, "rev-vdW-DF2": 0.5, "RPBE": -4.6}, "spread_in_decades": 0.9}, {"celsius": 600, "log10_per_second": {"r²SCAN+rVV10": 0.4, "HSE06-D3(BJ)": 1.1, "rev-vdW-DF2": 0.7, "RPBE": -3.1}, "spread_in_decades": 0.7}, {"celsius": 800, "log10_per_second": {"r²SCAN+rVV10": 0.7, "HSE06-D3(BJ)": 1.2, "rev-vdW-DF2": 1.0, "RPBE": -2.2}, "spread_in_decades": 0.5}, {"celsius": 1000, "log10_per_second": {"r²SCAN+rVV10": 0.9, "HSE06-D3(BJ)": 1.4, "rev-vdW-DF2": 1.2, "RPBE": -1.5}, "spread_in_decades": 0.5}]}, {"of": "From the adsorbed complex over the saddle. The molecule can desorb instead, so this doesn't rank gases by how readily they react.", "rates": [{"celsius": 400, "log10_per_second": {"r²SCAN+rVV10": 8.6, "HSE06-D3(BJ)": 8.1, "rev-vdW-DF2": 9.0, "RPBE": null}, "spread_in_decades": 0.9}, {"celsius": 600, "log10_per_second": {"r²SCAN+rVV10": 9.4, "HSE06-D3(BJ)": 9.0, "rev-vdW-DF2": 9.7, "RPBE": null}, "spread_in_decades": 0.7}, {"celsius": 800, "log10_per_second": {"r²SCAN+rVV10": 9.9, "HSE06-D3(BJ)": 9.6, "rev-vdW-DF2": 10.2, "RPBE": null}, "spread_in_decades": 0.6}, {"celsius": 1000, "log10_per_second": {"r²SCAN+rVV10": 10.2, "HSE06-D3(BJ)": 10.0, "rev-vdW-DF2": 10.5, "RPBE": null}, "spread_in_decades": 0.5}]}, {"of": "Backwards from the path's end over the saddle.", "rates": [{"celsius": 400, "log10_per_second": {"r²SCAN+rVV10": -1.0, "HSE06-D3(BJ)": -1.1, "rev-vdW-DF2": -0.6, "RPBE": -0.8}, "spread_in_decades": 0.5}, {"celsius": 600, "log10_per_second": {"r²SCAN+rVV10": 2.1, "HSE06-D3(BJ)": 2.0, "rev-vdW-DF2": 2.4, "RPBE": 2.3}, "spread_in_decades": 0.4}, {"celsius": 800, "log10_per_second": {"r²SCAN+rVV10": 4.0, "HSE06-D3(BJ)": 4.0, "rev-vdW-DF2": 4.3, "RPBE": 4.2}, "spread_in_decades": 0.3}, {"celsius": 1000, "log10_per_second": {"r²SCAN+rVV10": 5.4, "HSE06-D3(BJ)": 5.3, "rev-vdW-DF2": 5.6, "RPBE": 5.5}, "spread_in_decades": 0.3}]}]}, "notes": ["HSE06-D3(BJ)'s values are less sure, since the program warned of the saddle (dispersion reference change)."], "states": {"about": "All of these are r²SCAN+rVV10's, unless a key names another method. An atom's number is its place in the cell, and a bonded neighbour is any atom within about 1.3 times the sum of the covalent radii, which at a saddle can be a mere contact. Energies count from the surface before the step, with any arriving gas far away. An imaginary wavenumber is from DFT's curvature along a direction that the optimiser's model gave, so its size is a lower limit. Stiff vibrations are the harmonic ones above 1300 cm⁻¹, of the atoms around the reacting bonds alone. Bader's charges are left out where their basins were doubtful, and on a slab with covalent bonds between like atoms, where their signs can mislead. Löwdin's are on another scale, and are too positive by the electrons that their orbitals miss, as their mean shows. Atoms' moments are Hirshfeld's. A slab's gap and edges are those of the whole thin slab at its k-points, surface states and underside included, so they aren't the material's own. Those points omit Γ, so they can overstate even the slab's gap, and serve only to compare states. Where a molecule has no bound empty level, its LUMO is a state of its box. The dipole is the whole cell's, and is positive where its positive end is on top.", "in_order": [{"state": "the surface before the step", "is": "a minimum", "bonded_neighbours_Å": {"Si11": "Ga23 2.32, Si27 2.33, Si12 2.34", "Si12": "Si28 2.33, Si11 2.34, Si24 2.34"}, "loewdin_charges_e": {"Si11": 0.19, "Si12": 0.04, "mean of all atoms": 0.04}, "moments_muB": {"cell": 1.0, "Si12": 0.53}, "gap_eV": {"r²SCAN+rVV10": 0.85, "HSE06-D3(BJ)": 1.17}, "band_edges_from_the_vacuum_eV": {"r²SCAN+rVV10": {"highest_filled": -5.12, "lowest_empty": -4.27}, "HSE06-D3(BJ)": {"highest_filled": -5.29, "lowest_empty": -4.12}}, "dipole_e_Å": 0.23}, {"state": "the arriving gas", "is": "a molecule of SiHCl₃", "lengths_Å": {"Si159–Cl160": 2.03}, "stiff_vibrations_per_cm": [2303], "bonded_neighbours_Å": {"Si159": "H163 1.47, Cl162 2.03, Cl160 2.03, Cl161 2.03", "Cl160": "Si159 2.03"}, "loewdin_charges_e": {"Si159": 1.09, "Cl160": -0.22, "mean of all atoms": 0.07}, "homo_lumo_gap_eV": {"r²SCAN+rVV10": 7.45, "HSE06-D3(BJ)": 8.21}}, {"state": "the adsorbed complex", "is": "a minimum off the path, the lowest that was found with the gas whole, which may lie at another site", "energy_eV": -0.36, "lengths_Å": {"Si159–Cl160": 2.03, "Si159–Si12": 3.76, "Si159–H153": 2.99}, "stiff_vibrations_per_cm": [2280], "bonded_neighbours_Å": {"Si12": "Si11 2.33, Si28 2.33, Si24 2.33", "H153": "Si9 1.49", "Si159": "H163 1.47, Cl162 2.03, Cl160 2.03, Cl161 2.04", "Cl160": "Si159 2.03"}, "loewdin_charges_e": {"Si12": 0.03, "H153": -0.06, "Si159": 1.05, "Cl160": -0.21, "mean of all atoms": 0.04}, "moments_muB": {"cell": 1.0, "Si12": 0.48}, "gap_eV": {"r²SCAN+rVV10": 0.83, "HSE06-D3(BJ)": 1.15}, "dipole_e_Å": 0.14}, {"state": "the path's start", "is": "a minimum", "energy_eV": -0.2, "lengths_Å": {"Si159–Si11": 4.06, "Cl160–Si12": 3.12, "Si159–Cl160": 2.05}}, {"state": "the saddle", "is": "a saddle", "energy_eV": 0.12, "lengths_Å": {"Si159–Si11": 2.79, "Cl160–Si12": 2.28, "Si159–Cl160": 2.3}, "angles_deg": {"Cl160–Si159–Si11": 83, "Si159–Cl160–Si12": 99}, "imaginary_wavenumber_per_cm": 88, "stiff_vibrations_per_cm": [2177], "bonded_neighbours_Å": {"Si11": "Si27 2.34, Si12 2.35, Si159 2.79, Ga23 2.38", "Si12": "Cl160 2.28, Si28 2.33, Si24 2.33, Si11 2.35", "Si159": "H163 1.48, Cl161 2.04, Cl162 2.08, Cl160 2.30, Si11 2.79", "Cl160": "Si12 2.28, Si159 2.30"}, "loewdin_charges_e": {"Si11": 0.02, "Si12": 0.29, "Si159": 0.91, "Cl160": -0.07, "mean of all atoms": 0.04}, "moments_muB": {"cell": 1.0, "Si11": 0.21, "Si159": 0.17}, "gap_eV": {"r²SCAN+rVV10": 0.6, "HSE06-D3(BJ)": 0.91}, "dipole_e_Å": 0.1}, {"state": "the path's end", "is": "a minimum", "energy_eV": -1.7, "lengths_Å": {"Si159–Si11": 2.33, "Cl160–Si12": 2.08, "Si159–Cl160": 4.34}, "stiff_vibrations_per_cm": [2195], "bonded_neighbours_Å": {"Si11": "Si159 2.33, Si27 2.34, Si12 2.40, Ga23 2.40", "Si12": "Cl160 2.08, Si28 2.35, Si24 2.36, Si11 2.40", "Si159": "H163 1.48, Cl162 2.05, Cl161 2.06, Si11 2.33", "Cl160": "Si12 2.08"}, "loewdin_charges_e": {"Si11": -0.06, "Si12": 0.39, "Si159": 0.81, "Cl160": -0.23, "mean of all atoms": 0.04}, "moments_muB": {"cell": 1.0, "Si39": 0.23, "Ga23": 0.17}, "gap_eV": {"r²SCAN+rVV10": 0.31, "HSE06-D3(BJ)": 0.64}, "dipole_e_Å": -0.25}]}, "structures": {"about": "Positions in Å of the reacting groups and the atoms that hold them, with the vacuum along +z. The slab is periodic in its plane, so two bonded atoms may be printed a cell apart. The minima and saddles are r²SCAN+rVV10's.", "the path's start": "Si11 8.39 7.68 14.88; Si12 10.67 7.68 14.56; Ga23 7.66 5.64 13.92; Si24 11.47 5.67 13.77; Si27 7.80 9.64 13.76; Si28 11.47 9.68 13.71; Si159 10.41 7.88 18.39; Cl160 12.14 7.88 17.30; Cl161 9.54 6.05 18.25; Cl162 10.87 8.28 20.32; H163 9.52 8.91 17.85", "the saddle": "Si11 8.43 7.67 14.89; Si12 10.77 7.69 14.73; Ga23 7.66 5.64 13.91; Si24 11.47 5.69 13.76; Si27 7.80 9.61 13.76; Si28 11.47 9.67 13.72; Si159 8.89 8.07 17.61; Cl160 11.08 7.78 16.98; Cl161 7.83 6.36 18.01; Cl162 9.55 8.59 19.51; H163 8.20 9.33 17.26", "the path's end": "Si11 8.47 7.74 14.99; Si12 10.87 7.71 14.97; Ga23 7.70 5.73 13.94; Si24 11.44 5.75 13.80; Si27 7.83 9.63 13.75; Si28 11.45 9.63 13.76; Si159 7.42 8.07 17.05; Cl160 11.73 7.70 16.86; Cl161 6.84 6.29 17.91; Cl162 8.58 9.11 18.39; H163 6.17 8.85 16.86"}, "run_times": ["relaxations with the learned potential PET-MAD and D3(BJ) (158 atoms): 66 s on 8 vCPUs (AMD EPYC).", "search for the step's paths with the learned potential PET-MAD and D3(BJ) (163 atoms): 2,909 s on 16 vCPUs (AMD EPYC).", "r²SCAN+rVV10 relaxation in our DFT code, with the learned potential PET-MAD choosing the steps, 7 runs (158 to 163 atoms): 262 to 890 s each on 16 vCPUs (AMD EPYC).", "r²SCAN+rVV10 single point in our DFT code, with a search for lower electronic states, 10 runs (158 to 163 atoms): 250 to 731 s each on 16 vCPUs (AMD EPYC, AMD EPYC 9755, Intel Xeon).", "r²SCAN+rVV10 relaxation of a molecule in our DFT code, with the learned potential PET-MAD choosing the steps (5 atoms): 15 s on 8 vCPUs (AMD EPYC).", "r²SCAN+rVV10 single point of a molecule in our DFT code, with a search for lower electronic states (5 atoms): 18 s on 8 vCPUs (AMD EPYC).", "r²SCAN+rVV10 search for saddles and their ends in our DFT code, with the learned potential PET-MAD choosing the steps (163 atoms): 2,648 s on 16 vCPUs (AMD EPYC).", "search for the lowest product with the learned potential PET-MAD and D3(BJ) (163 atoms): 305 s on 16 vCPUs (AMD EPYC).", "rev-vdW-DF2 single point in our DFT code, with a search for lower electronic states, 2 runs (158 to 163 atoms): 162 to 299 s each on 16 vCPUs (AMD EPYC).", "RPBE single point in our DFT code, with a search for lower electronic states, 2 runs (158 to 163 atoms): 88 to 234 s each on 16 vCPUs (AMD EPYC, AMD EPYC 9755).", "HSE06-D3(BJ) single point in our DFT code, with a search for lower electronic states (163 atoms): 24 s on one H100.", "rev-vdW-DF2 single point of a molecule in our DFT code, with a search for lower electronic states (5 atoms): 12 s on 8 vCPUs (AMD EPYC).", "RPBE single point of a molecule in our DFT code, with a search for lower electronic states (5 atoms): 7 s on 8 vCPUs (AMD EPYC).", "HSE06-D3(BJ) single point of a molecule in our DFT code, with a search for lower electronic states (5 atoms): 16 s on 8 vCPUs (AMD EPYC).", "HSE06-D3(BJ) single point in our DFT code, with a search for lower electronic states (158 atoms): 20 s on one H200.", "rev-vdW-DF2 single points on 3 structures in our DFT code, with a search for lower electronic states (163 atoms): 606 s on 16 vCPUs (AMD EPYC).", "RPBE single points on 3 structures in our DFT code, with a search for lower electronic states (163 atoms): 583 s on 16 vCPUs (AMD EPYC).", "HSE06-D3(BJ) single points on 3 structures in our DFT code, with a search for lower electronic states (163 atoms): 76 s on one H200.", "r²SCAN+rVV10 force constants by finite differences in our DFT code, 4 runs (158 to 163 atoms): 1,241 to 2,910 s each on 16 vCPUs (AMD EPYC).", "r²SCAN+rVV10 force constants by finite differences in our DFT code (5 atoms): 65 s on 8 vCPUs (AMD EPYC)."]}